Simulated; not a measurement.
{"formula": "MgFeGa", "space_group": "P4/nmm", "property": "plasma frequency and Fermi velocity", "method": {"name": "r²SCAN", "program": "The DFT code and BoltzTraP2 26.3.1", "known_error": "In our tests on 28 metals, its plasma frequencies missed the measured ones by 13% in the median and were mostly too high, most of all in the magnets Fe and FeSn, at 1.7 and 2.6 times the measured."}, "notes": ["BoltzTraP2 interpolated the bands from 216 irreducible k-points. The sums over the Fermi surface are at 300 K, without spin–orbit coupling. The plasma frequency is Drude's, unscreened. All electrons are taken to have one mean free path λ, which isn't calculated. Correlations that make electrons heavier are left out.", "These are the figures of the magnetic order that is given, and can change much with that order.", "The remaining notes are on the crystal's structure and ground state.", "r²SCAN puts the magnetic metals Cr, Fe and Co too low in energy beside many of their compounds, so one that has been made can seem unstable, most of all where that element is among its competing phases.", "r²SCAN can give a metal moments that are too large, or that the real one lacks, and can choose the wrong order."], "structure": {"origin_choice": 2, "cell": {"a": 3.764, "c": 6.788}, "sites": [["Mg", "2c", 0.25, 0.25, 0.3411], ["Fe", "2a", 0.75, 0.25, 0], ["Ga", "2c", 0.25, 0.25, 0.7536]], "relaxed_in": "r²SCAN", "starting_structure": "a calculated one from the Alexandria database"}, "values": {"plasma_frequency_eV": 5.48, "rms_fermi_velocity_1e5_m_per_s": 5.53, "resistivity_times_mean_free_path_1e-16_ohm_m2": 10.9, "lowest_plasma_frequency_eV": 5.15, "highest_plasma_frequency_eV": 5.64, "resistivity_times_mean_free_path_along_best_axis_1e-16_ohm_m2": 9.53, "resistivity_times_mean_free_path_along_worst_axis_1e-16_ohm_m2": 15.4, "spin_polarisation_of_current_percent": 61}, "ground_state": {"method": "r²SCAN", "program": "dft", "energy_above_hull_meV_per_atom": 95, "magnetic_order": "ferromagnetic"}, "notes_on_the_results": {"notes": ["The plasma frequency is 5.64 eV in the ab plane and 5.15 along c, with a root mean square of 5.48.", "The resistivity times λ is 9.53 × 10⁻¹⁶ Ω m² in the ab plane and 15.4 along c, with a harmonic mean of 10.9.", "The mean plasma frequency is 4.91 eV for the majority spin and 2.43 eV for the minority spin, which add in squares. In these sums the two spins have 0.22 and 0.38 states per eV and atom, with root-mean-square velocities of 8.14 and 3.10 × 10⁵ m/s. With one relaxation time, the current's spin polarisation is 61%, in favour of the majority spin."]}, "run_times": {"this_property": ["r²SCAN single point with band energies, 3 runs (6 atoms, 1,024 k-points, spin-polarised): from 10 s (bands at 84 k-points) to 15 s (bands at 320 k-points) on 16 vCPUs (AMD EPYC), summing to 40 s.", "BoltzTraP2, band interpolation and Boltzmann transport, 2 runs (6 atoms, 9 bands): 14 s (84 irreducible k-points) and 16 s (216 irreducible k-points) on 4 vCPUs (AMD EPYC).", "Together these used 13 vCPU-minutes."]}}